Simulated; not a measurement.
{"formula": "Sr6CaHf(BO3)6", "space_group": "R-3", "property": "Seebeck coefficient against doping and temperature", "of": {"carriers": "holes"}, "method": {"name": "Boltzmann equation at a constant relaxation time, on r²SCAN's bands with spin–orbit coupling", "program": "The DFT code and BoltzTraP2 26.3.1", "known_error": "In our only tests with gaps over 1 eV in r²SCAN, on three oxides and TiCoSb, whose gaps reach 2.2 eV, it fell short of all 14 measured coefficients, typically by a third."}, "notes": ["BoltzTraP2 interpolated the bands from 48 k-points that symmetry leaves distinct, and misses further points near the edges by about 2 meV.", "Each mass is that of one parabolic band with as many holes and the same conductivity or Seebeck coefficient.", "The values without an axis are for grains of all orientations side by side.", "While one sign of carrier conducts, the coefficient depends on how the relaxation time changes with energy, and not on its length. The second set of values has scattering in proportion to the density of states, which in doped crystals missed measurements by more, nearly always falling short, and sometimes had the wrong sign.", "Doping only moves the Fermi level in the static crystal's bands, which is crude at 10²¹ per cm³. Phonon drag and polarons are left out, and whether the crystal can be so doped or so heated isn't calculated.", "The remaining notes are on the crystal's structure and ground state.", "The gap in r²SCAN is typically 20 to 30% too narrow, by our tests."], "caution": "Some of these results are doubtful; see the notes after them.", "values": {"net_doping_per_cm3": [1e+18, 1e+19, 1e+20, 1e+21], "seebeck_coefficient_microvolt_per_K": {"300 K": [766, 567, 368, 164], "600 K": [811, 612, 414, 214], "900 K": [846, 648, 450, 251]}, "seebeck_coefficient_with_scattering_by_density_of_states_microvolt_per_K": {"300 K": [774, 575, 376, 170], "600 K": [808, 609, 410, 209], "900 K": [845, 647, 449, 251]}, "seebeck_coefficient_by_axis_microvolt_per_K": {"a": {"300 K": [773, 575, 376, 173], "600 K": [821, 623, 424, 225], "900 K": [856, 657, 459, 260]}, "c": {"300 K": [760, 561, 362, 156], "600 K": [801, 603, 404, 204], "900 K": [836, 638, 440, 241]}}, "conductivity_over_relaxation_time_1e18_per_ohm_m_s": {"300 K": [0.0031, 0.031, 0.31, 2.8], "600 K": [0.0019, 0.019, 0.19, 1.7], "900 K": [0.0013, 0.013, 0.13, 1.2]}, "conductivity_over_relaxation_time_by_axis_1e18_per_ohm_m_s": {"a": {"300 K": [0.0021, 0.021, 0.21, 2.0], "600 K": [0.0014, 0.014, 0.14, 1.3], "900 K": [0.001, 0.01, 0.1, 0.97]}, "c": {"300 K": [0.005, 0.05, 0.5, 4.5], "600 K": [0.0029, 0.029, 0.29, 2.6], "900 K": [0.0019, 0.019, 0.19, 1.8]}}, "fermi_level_below_the_valence_band_top_eV": {"300 K": [-0.19, -0.13, -0.07, 0.0], "600 K": [-0.42, -0.3, -0.18, -0.06], "900 K": [-0.67, -0.49, -0.31, -0.12]}, "conductivity_mass_in_electron_masses": {"300 K": [9.1, 9.1, 9.2, 10], "600 K": [15, 15, 15, 16], "900 K": [21, 21, 21, 23]}, "seebeck_mass_in_electron_masses": {"300 K": [8.2, 8.2, 8.1, 6.9], "600 K": [5.8, 5.8, 5.8, 5.4], "900 K": [5.1, 5.1, 5.1, 4.9]}, "highest_power_factor_over_relaxation_time_1e10_W_per_m_K2_s": {"300 K": 7.8, "600 K": 8.0, "900 K": 7.9}, "doping_at_that_power_factor_per_cm3": {"300 K": 7e+20, "600 K": 1e+21, "900 K": 1e+21}, "seebeck_coefficient_at_that_power_factor_microvolt_per_K": {"300 K": 195, "600 K": 214, "900 K": 251}, "gap_of_these_bands_eV": 5.28}, "structure": {"cell": {"a": 12.291, "c": 9.325}, "sites": [["Sr", "18f", 0.0362, 0.4666, 0.3128], ["Ca", "3a", 0, 0, 0], ["Hf", "3b", 0, 0, 0.5], ["B", "18f", 0.0597, 0.1961, 0.2376], ["O", "18f", 0.0068, 0.2641, 0.1906], ["O", "18f", 0.0345, 0.8669, 0.1538], ["O", "18f", 0.0437, 0.1587, 0.3825]], "relaxed_in": "r²SCAN", "starting_structure": "a calculated one from the Materials Cloud three-dimensional crystals database, as copied in the data set Massive Atomic Diversity"}, "ground_state": {"method": "r²SCAN", "program": "dft", "energy_above_hull_meV_per_atom": 0, "magnetic_order": "none"}, "notes_on_the_results": {"notes": ["The holes are so heavy that they may hop rather than move in bands, which the calculation assumes.", "The bands have a gap of 5.28 eV, against a gap of 5.31 eV without spin–orbit coupling.", "Within 0.3 eV of their top, the valence bands have maxima at the zone-boundary point k = (0, 1, 0.5) (one valley), at the zone-boundary point k = (0, 1, 0.5) (one valley, 0.02 eV lower), at Γ (one valley, 0.09 eV lower), at Γ (one valley, 0.11 eV lower) and further off at other points. Here k is in the reciprocal axes of the conventional cell. Valleys with a barrier of under 15 meV between them count as one.", "The highest power factor is sought among the dopings of 10¹⁷ to 10²¹ per cm³ that give the coefficient the carriers' own sign, and leave the Fermi level within 0.5 eV of the gap. At 600 and 900 K it is still rising at one of those limits."]}, "run_times": {"this_property": ["r²SCAN+SOC single point with band energies, 2 runs (32 atoms, 3×3×3 k-mesh): 31 s (bands at 19 k-points) and 75 s (bands at 65 k-points) on 16 vCPUs (AMD EPYC).", "BoltzTraP2, band interpolation and Boltzmann transport (32 atoms, 21 bands, 48 irreducible k-points): 4 s on 4 vCPUs (AMD EPYC).", "BoltzTraP2, band interpolation and search for valleys (32 atoms, 21 bands, 48 irreducible k-points): 2 s on 4 vCPUs (AMD EPYC).", "Together these used 29 vCPU-minutes."]}}